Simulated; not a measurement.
{"material": "amorphous SiO₂/largely crystalline HfO₂ with an oxide layer of 75% Ag and 25% Be", "family": "dipole layers between amorphous silica and largely crystalline hafnia", "design": {"dopant": "Be", "codopant": "Ag", "share": 75}, "added_cations_1e14_per_cm2": {"Ag": 5.44, "Be": 1.81}, "method": "Learned potentials made this structure. NEP89 quenched the two films, and PET-MAD relaxed them, and then, with every mass set to 25 u, melted the middle of the stack at 5000 K, held it at 3200 K for 4.5 ps, cooled it to 1400 K in 9 ps and then to 100 K, and relaxed it. r²SCAN at 500 eV (PAW, Γ point, dipole correction) then relaxed it for up to 12 steps, towards 0.12 eV/Å. Atoms tagged 0 stayed where the potentials put them, and those tagged 2 moved as one body. The undoped stacks' and crystalline oxides' values were calculated beforehand in the DFT code, with the same PAW files. A threshold shift is the vacuum step of a blank, which is the same stack with a layer of HfO₂, less this stack's.", "check_against_measurements": "This method missed its check: for six elements, differences between mean shifts were 0.32 V off, where 0.25 was allowed and predicting no change gives 0.44. That supports a large change's direction, and not its size. The other quantities are unchecked. No measured shift was compared for Ag. No measured shift was compared for Be.", "limits": "There is no silicon channel, gate metal or fixed charge, and the layer was put at the interface by hand. The potentials have no explicit long-range electrostatics. PET-MAD's energies favour large dipoles more than r²SCAN's do, so it probably exaggerates differences between layers. The slab's free faces can set its gap. The melt's height is fixed by an assumed volume for each oxide, which the added thickness mostly repeats.", "note": "This is one small glass. Its step scatters from glass to glass by 0.6 to 1.2 V, depending on the layer, so only the mean of many is a prediction. A state's shares are as the DFT code divides it among the atoms, and another division would give other shares.", "zero_of_the_shifts": "The blank only adds HfO₂ to HfO₂, which should shift nothing, yet its vacuum step lies 0.26 ± 0.05 V from that of the stack with no layer, for an unknown cause. So the zero of these shifts is unsure by about that much, and those from the blank were mostly more negative than the measured ones.", "threshold_shift_of_all_cells_V": {"mean": -0.872, "standard_error": 0.078, "cells": 122, "mean_from_the_stack_with_no_layer": -0.612}, "r2SCAN": {"vacuum_step_hafnia_less_silica_eV": -0.732, "slab_gap_eV": 2.554, "highest_filled_state_shares": {"Si": 0.0, "O": 0.45, "Hf": 0.03, "Be": 0.0, "Ag": 0.51}, "lowest_empty_state_shares": {"Si": 0.04, "O": 0.44, "Hf": 0.04, "Be": 0.01, "Ag": 0.47}, "threshold_shift_V": -1.047, "largest_force_left_eV_per_angstrom": 0.054, "dopants": {"Ag": {"effective_coordination_number": 2.99, "oxygen_bond_angstrom": 2.287, "share_of_its_oxygens_on_Si": 0.5, "share_of_its_oxygens_on_Hf": 0.57}, "Be": {"effective_coordination_number": 2.99, "oxygen_bond_angstrom": 1.547, "share_of_its_oxygens_on_Si": 0.67, "share_of_its_oxygens_on_Hf": 0.33}}, "Si_O_Si_bridges": 45, "oxygens_on_one_Si": 6, "O_O_bonds": 0}, "structure_from_the_learned_potentials": {"cell_angstrom": [10.5, 10.5, 28.0], "elements": "Si O O Si O O O O O O O O O O Si O O O O Si O Si O Si O O O Si O O Si O Si Si O O O O O Si O O Si Si Si Si Si O O O O O O Si Si O O O Si Si Si Si O O O O O O Si Si O O O O O Hf O O Hf Hf O O O Hf Hf O Hf O Hf O O Hf O O O O O O O O O O Hf Hf O Hf O Hf Hf Hf O O Hf O O O O O O O O Hf O O O O O O Hf O O Hf O Hf Hf O Hf O Hf Hf Hf O O O Be Ag O Ag O Ag Ag Be O O O Ag Ag", "tags": "0110000011001011011111110101001001100110111010111110011011000011000001101222211212122212221112222212212111211111211122111211212112221111222121221111111111111", "positions_angstrom": [[5.218, 5.362, 7.899], [1.635, 6.033, 14.254], [8.966, 3.6, 9.297], [4.324, 3.213, 6.01], [1.137, 1.319, 5.825], [6.629, 0.207, 6.028], [0.399, 10.289, 7.98], [4.559, 6.758, 7.34], [3.372, 4.235, 9.894], [2.58, 1.564, 12.43], [2.836, 3.386, 5.368], [2.194, 7.564, 6.556], [0.635, 8.982, 10.287], [7.838, 1.337, 8.145], [1.971, 3.647, 9.195], [9.271, 6.135, 9.939], [4.456, 1.588, 6.138], [8.822, 8.704, 9.418], [5.567, 8.212, 12.742], [9.371, 1.43, 11.938], [5.67, 5.221, 9.41], [4.443, 9.776, 9.349], [3.769, 0.196, 10.507], [6.412, 2.479, 11.666], [0.028, 6.51, 5.407], [9.863, 10.433, 12.353], [10.154, 7.907, 7.561], [0.068, 8.998, 11.876], [5.563, 3.87, 5.134], [4.366, 4.037, 7.432], [1.579, 2.749, 11.997], [4.326, 9.26, 6.187], [7.028, 4.199, 5.835], [9.788, 4.957, 8.992], [9.281, 7.935, 11.871], [3.38, 8.829, 8.552], [7.637, 2.713, 6.044], [5.387, 8.726, 10.12], [5.325, 1.439, 12.239], [1.472, 2.885, 6.104], [4.492, 6.36, 11.262], [7.076, 7.066, 10.912], [5.585, 7.602, 11.285], [0.607, 7.782, 6.237], [2.712, 4.862, 14.038], [0.201, 0.11, 6.358], [8.554, 7.476, 10.46], [5.556, 3.918, 11.704], [0.022, 2.466, 12.442], [7.876, 2.104, 12.431], [3.878, 10.137, 13.269], [1.792, 2.91, 7.696], [9.182, 0.542, 6.047], [4.688, 4.874, 10.643], [8.221, 2.185, 9.421], [9.522, 5.233, 7.457], [6.765, 2.355, 10.113], [1.504, 2.642, 10.369], [10.381, 8.952, 8.793], [7.81, 1.194, 6.543], [5.103, 0.162, 6.58], [3.623, 8.076, 7.126], [0.896, 4.863, 9.197], [9.199, 1.296, 10.343], [5.194, 0.178, 8.188], [0.514, 9.245, 5.523], [6.644, 5.122, 7.13], [0.252, 3.848, 5.631], [9.777, 5.136, 5.87], [3.872, 0.68, 12.058], [2.219, 4.097, 12.636], [8.309, 4.967, 5.148], [0.105, 3.009, 15.496], [5.278, 8.428, 21.042], [5.279, 5.709, 20.857], [1.781, 6.963, 22.439], [1.78, 5.71, 20.857], [1.582, 4.664, 17.276], [8.906, 5.71, 18.744], [5.276, 1.708, 22.431], [7.001, 9.719, 19.152], [3.526, 0.415, 22.795], [3.542, 10.311, 19.063], [7.027, 9.546, 21.328], [0.028, 4.301, 21.345], [1.775, 3.183, 21.049], [4.794, 6.738, 15.708], [7.024, 2.855, 22.865], [8.775, 1.708, 22.433], [8.777, 3.186, 21.052], [5.573, 7.513, 17.654], [3.433, 3.757, 17.125], [7.281, 1.801, 18.593], [7.027, 8.11, 22.861], [1.771, 0.459, 20.844], [8.782, 5.714, 20.863], [8.774, 0.461, 20.844], [1.78, 8.43, 21.041], [3.002, 3.698, 15.158], [0.025, 2.854, 22.866], [5.276, 0.457, 20.843], [5.416, 4.798, 16.969], [3.527, 4.298, 21.338], [1.66, 0.443, 18.598], [8.76, 4.235, 17.333], [4.975, 6.035, 18.797], [3.529, 8.111, 22.86], [1.971, 6.023, 18.781], [6.807, 3.377, 17.401], [0.231, 3.249, 17.413], [0.288, 6.997, 18.412], [3.542, 4.475, 19.174], [5.278, 6.962, 22.44], [3.437, 6.103, 17.113], [3.465, 7.154, 19.422], [4.908, 2.381, 17.794], [7.024, 0.413, 22.8], [3.531, 5.666, 22.812], [5.756, 10.269, 16.868], [8.773, 9.882, 16.996], [2.138, 2.171, 17.658], [3.528, 9.546, 21.324], [6.982, 4.88, 19.137], [0.025, 4.539, 19.262], [7.029, 5.667, 22.818], [3.934, 8.276, 14.966], [8.779, 8.432, 21.05], [10.463, 9.679, 19.193], [8.749, 0.413, 18.765], [5.278, 3.182, 21.046], [0.036, 5.667, 22.821], [1.774, 1.708, 22.432], [10.305, 1.646, 18.558], [5.369, 0.596, 18.625], [7.009, 8.68, 17.0], [8.437, 7.379, 17.738], [0.029, 9.548, 21.326], [0.023, 0.413, 22.801], [8.781, 6.965, 22.446], [10.302, 8.477, 17.146], [7.027, 4.3, 21.343], [10.446, 7.673, 15.348], [3.525, 2.856, 22.861], [0.032, 8.111, 22.859], [0.971, 7.437, 14.171], [2.364, 10.013, 15.09], [4.21, 5.584, 14.062], [5.206, 0.848, 14.993], [6.689, 7.574, 15.37], [8.076, 7.696, 13.768], [8.694, 2.546, 14.93], [4.479, 8.772, 13.637], [1.346, 9.789, 17.004], [6.682, 2.594, 15.568], [1.077, 8.467, 12.98], [10.13, 5.25, 15.208], [5.554, 3.826, 14.258]]}, "structure_after_r2SCAN": {"cell_angstrom": [10.5, 10.5, 28.0], "elements": "Si O O Si O O O O O O O O O O Si O O O O Si O Si O Si O O O Si O O Si O Si Si O O O O O Si O O Si Si Si Si Si O O O O O O Si Si O O O Si Si Si Si O O O O O O Si Si O O O O O Hf O O Hf Hf O O O Hf Hf O Hf O Hf O O Hf O O O O O O O O O O Hf Hf O Hf O Hf Hf Hf O O Hf O O O O O O O O Hf O O O O O O Hf O O Hf O Hf Hf O Hf O Hf Hf Hf O O O Be Ag O Ag O Ag Ag Be O O O Ag Ag", "tags": "0110000011001011011111110101001001100110111010111110011011000011000001101222211212122212221112222212212111211111211122111211212112221111222121221111111111111", "positions_angstrom": [[5.218, 5.362, 7.899], [1.328, 5.972, 14.152], [8.929, 3.596, 9.302], [4.324, 3.213, 6.01], [1.137, 1.319, 5.825], [6.629, 0.207, 6.028], [0.399, 10.289, 7.98], [4.559, 6.758, 7.34], [3.313, 4.225, 9.876], [2.474, 1.57, 12.395], [2.836, 3.386, 5.368], [2.194, 7.564, 6.556], [0.575, 8.991, 10.312], [7.838, 1.337, 8.145], [1.92, 3.634, 9.193], [9.206, 6.138, 9.92], [4.456, 1.588, 6.138], [8.797, 8.709, 9.376], [5.478, 8.159, 12.754], [9.227, 1.404, 11.939], [5.639, 5.194, 9.408], [4.399, 9.817, 9.34], [3.625, 0.265, 10.397], [6.288, 2.479, 11.623], [0.028, 6.51, 5.407], [9.708, 10.41, 12.365], [10.154, 7.907, 7.561], [-0.071, 8.994, 11.882], [5.563, 3.87, 5.134], [4.366, 4.037, 7.432], [1.431, 2.699, 11.914], [4.326, 9.26, 6.187], [7.028, 4.199, 5.835], [9.747, 4.953, 9.0], [9.167, 7.923, 11.845], [3.38, 8.829, 8.552], [7.637, 2.713, 6.044], [5.335, 8.826, 10.183], [5.192, 1.421, 12.125], [1.472, 2.885, 6.104], [4.41, 6.397, 11.176], [6.991, 7.088, 10.834], [5.517, 7.625, 11.268], [0.607, 7.782, 6.237], [2.385, 4.793, 13.915], [0.201, 0.11, 6.358], [8.484, 7.489, 10.417], [5.455, 3.928, 11.684], [-0.106, 2.432, 12.382], [7.734, 2.077, 12.399], [3.715, 10.044, 13.094], [1.792, 2.91, 7.696], [9.182, 0.542, 6.047], [4.615, 4.89, 10.619], [8.155, 2.198, 9.426], [9.522, 5.233, 7.457], [6.686, 2.402, 10.074], [1.416, 2.572, 10.292], [10.381, 8.952, 8.793], [7.81, 1.194, 6.543], [5.103, 0.162, 6.58], [3.623, 8.076, 7.126], [0.851, 4.853, 9.219], [9.083, 1.264, 10.345], [5.194, 0.178, 8.188], [0.514, 9.245, 5.523], [6.644, 5.122, 7.13], [0.252, 3.848, 5.631], [9.777, 5.136, 5.87], [3.74, 0.671, 11.97], [1.984, 4.108, 12.465], [8.309, 4.967, 5.148], [-0.452, 2.989, 15.342], [4.685, 8.271, 20.897], [4.686, 5.552, 20.712], [1.188, 6.807, 22.294], [1.187, 5.553, 20.712], [1.03, 4.522, 17.121], [8.337, 5.57, 18.605], [4.683, 1.551, 22.286], [6.434, 9.554, 19.01], [2.933, 0.258, 22.65], [2.948, 10.166, 18.924], [6.434, 9.389, 21.183], [-0.565, 4.144, 21.2], [1.182, 3.026, 20.904], [4.324, 6.606, 15.62], [6.431, 2.699, 22.72], [8.182, 1.551, 22.288], [8.184, 3.03, 20.907], [5.044, 7.356, 17.559], [2.875, 3.6, 16.992], [6.691, 1.641, 18.504], [6.434, 7.953, 22.716], [1.178, 0.303, 20.699], [8.189, 5.558, 20.718], [8.181, 0.304, 20.699], [1.187, 8.273, 20.896], [2.554, 3.592, 15.008], [-0.568, 2.698, 22.722], [4.683, 0.3, 20.698], [4.855, 4.628, 16.847], [2.934, 4.141, 21.193], [1.078, 0.303, 18.447], [8.18, 4.112, 17.206], [4.4, 5.88, 18.67], [2.936, 7.955, 22.715], [1.411, 5.875, 18.637], [6.248, 3.223, 17.32], [-0.337, 3.122, 17.278], [-0.271, 6.845, 18.253], [2.953, 4.321, 19.03], [4.685, 6.805, 22.295], [2.9, 5.972, 16.983], [2.892, 7.004, 19.292], [4.327, 2.222, 17.682], [6.431, 0.257, 22.655], [2.938, 5.51, 22.667], [5.167, 10.096, 16.754], [8.219, 9.748, 16.844], [1.551, 2.022, 17.488], [2.936, 9.39, 21.179], [6.407, 4.713, 19.012], [-0.553, 4.385, 19.107], [6.436, 5.51, 22.673], [3.566, 8.156, 14.778], [8.186, 8.276, 20.905], [9.878, 9.521, 19.033], [8.172, 0.268, 18.627], [4.685, 3.026, 20.901], [-0.557, 5.511, 22.676], [1.181, 1.551, 22.287], [9.721, 1.495, 18.396], [4.784, 0.437, 18.494], [6.466, 8.542, 16.901], [7.905, 7.253, 17.617], [-0.564, 9.392, 21.181], [-0.57, 0.257, 22.656], [8.188, 6.808, 22.301], [9.752, 8.345, 17.017], [6.434, 4.144, 21.198], [10.015, 7.542, 15.193], [2.932, 2.699, 22.716], [-0.56, 7.954, 22.714], [0.668, 7.36, 14.109], [1.978, 9.827, 14.976], [3.899, 5.45, 13.942], [4.541, 0.776, 14.958], [6.229, 7.374, 15.303], [7.866, 7.488, 13.84], [8.166, 2.311, 14.934], [4.277, 8.685, 13.538], [0.803, 9.64, 16.856], [6.153, 2.338, 15.528], [0.908, 8.469, 13.02], [9.706, 5.181, 15.007], [5.251, 3.716, 14.195]]}, "run_times": ["melt and quench of 2 cells with the learned potential PET-MAD, 64 runs (157 atoms): 2,013 to 5,368 s each on 4 vCPUs (AMD EPYC, Intel Xeon).", "r²SCAN relaxation, 124 runs (157 atoms): 107 to 749 s each on 16 vCPUs (AMD EPYC, Intel Xeon).", "HSE06 single point, 4 runs (157 atoms): 592 to 692 s each on 16 vCPUs (AMD EPYC)."]}